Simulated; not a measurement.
{"formula": "InAsSe3", "space_group": "C2/m", "property": "point defect", "of": {"defect": "interstitial Se"}, "method": {"name": "r²SCAN+rVV10 supercell at one k-point, searched from several starting structures in PBEsol, corrected for its size, and set against HSE06's band edges", "program": "VASP 6.6.1, with our DFT code for the band edges and the permittivity, and pydefect 0.10.1 for the correction"}, "caution": "Some of these results are doubtful; see the notes after them.", "values": {"host_band_gap_eV": 0.88, "stable_charges": [0, -2], "further_charges_may_be_stable": true, "transition_levels": [{"charges": "0/-2", "above_valence_band_eV": 0.74, "below_conduction_band_eV": 0.13}], "formation_energy_with_fermi_level_at_valence_band_top_eV": {"0": -0.03, "-2": 1.46}, "formation_energy_with_fermi_level_in_mid_gap_eV": -0.03, "growth_for_these_energies": {"favours_the_defect": "most", "chemical_potentials_from_elements_at_0_K_eV": {"Se": 0.0}, "in_equilibrium_with": ["the phases into which the crystal would decompose, in its place", "elemental Se"]}, "opposite_growth": {"chemical_potentials_from_elements_at_0_K_eV": {"Se": -0.23}, "in_equilibrium_with": ["the phases into which the crystal would decompose, in its place", "elemental As", "solid As₂Se₃ from the Materials Project"], "adds_to_formation_energy_eV": 0.23}}, "structure": {"cell": {"a": 16.908, "b": 3.679, "c": 10.614, "beta": 117.26}, "sites": [["In", "4i", 0.1568, 0, 0.3894], ["As", "4i", 0.441, 0, 0.2337], ["Se", "4i", 0.1451, 0, 0.9233], ["Se", "4i", 0.3182, 0, 0.4097], ["Se", "4i", 0.4313, 0, 0.8148]], "relaxed_in": "r²SCAN+rVV10", "starting_structure": "a calculated one from the Alexandria database"}, "ground_state": {"method": "r²SCAN+rVV10", "program": "our DFT code", "energy_above_hull_meV_per_atom": 102, "magnetic_order": "none"}, "notes_on_the_results": {"notes": ["Charges from 0 to −2 were calculated, in a supercell of 50 atoms whose images lie 10.6 Å apart. There, at one mean-value k-point, away from Γ, VASP relaxed ten defect structures with PBEsol, and then, with r²SCAN+rVV10, the best at each charge that the defect held. A relaxation stops, often at its first step in the second functional, once it is predicted to gain under 4 meV more in the first or 8 meV in the second, and that gain is counted. One that runs out of steps may have up to 50 meV left. The size correction (after Kumagai and Oba) uses a static permittivity of 5.8 to 12.4 by axis, from our DFT code's perturbation theory with r²SCAN. That functional gives this crystal a direct gap of only 0.45 eV, so the permittivity is a rough one, from a coarse k-mesh that avoids the points of high symmetry.", "Aligned by the mean electrostatic potential, HSE06's valence-band top lies 0.20 eV below r²SCAN+rVV10's, and its conduction-band bottom 0.29 eV above r²SCAN+rVV10's, whose gap is 0.39 eV with the supercell's settings. Unless it is said below, a deep level stays put while those edges move, so its depth changes by that edge's shift.", "The level (0/−2) takes more than one electron at once (negative U), and there the charge −1 lies 0.38 eV higher with its hole self-trapped (and its self-interaction taken out).", "At a charge of −2, it has 4 As at 2.78 to 3.10 Å and 2 In at 2.90 Å. At a charge of 0, it has 1 Se at 2.36 Å and 1 As at 2.40 Å, and one As atom has moved 0.8 Å off its site.", "These energies put the crystal 102 meV per atom above its competing phases of other formulas, so it is taken as level with them, which narrows the chemical potentials' range or fixes them.", "The following capture's numbers are only for information, and aren't settled, since one of its two states is never stable. At a charge of −1 the defect can capture an electron from the conduction-band bottom, which frees 0.51 eV. The atoms then move, by 4.6 amu^½ Å in mass-weighted distance, and give 0.37 eV to phonons, so the emission peaks at 0.15 eV. Of that relaxation, 0.08 eV is the correction for the cell's size, mostly for the ions' polarisation beyond it. The motion and its forces are only those within the cell. By the forces that set off that motion, the phonons' mean energy is 19 meV, and so the Huang–Rhys factor is 20. That makes the band 0.19 eV wide at half its height in the cold, and 0.33 eV at 300 K. The two states' parabolas cross 0.02 eV up, which is the classical barrier to capture without light. Any error in HSE06's gap passes into these energies. This capture is at the level (−1/−2), 0.36 eV above the valence-band top and 0.51 eV below the conduction-band bottom. That isn't among the levels above, since the state at a charge of −1 misses being stable by 0.38 eV where it comes nearest. In that state the hole traps itself. It is shared by two Se, which close from 3.58 to 3.27 Å and hold 26% of its orbital each.", "No run was made at a positive charge, since the search stops where PBEsol shows no level of the defect's own for more holes, so such a state isn't ruled out. That near the conduction-band bottom, and at so high a charge, (0/−2) may not lie in the gap at all, given the error of the correction for the cell's size.", "With the Fermi level at the valence-band top, the formation energy is 1.09 eV at a charge of −1. By these runs that charge is never stable.", "With the Fermi level less than 0.15 eV below the conduction-band bottom its energy is below zero, so it would form until it had pushed the Fermi level back. No growth is in equilibrium with so unstable a crystal. Its own atoms' chemical potentials are on average 0.10 eV higher than those that are used, and one element's may be many times that, which would shift the formation energies, but not the levels. When neutral it costs about nothing, so it mixes freely with the host.", "The level (0/−2) lies inside r²SCAN's own conduction band, and would leave the gap if it moved with that edge to HSE06's. Only its likeliest places were calculated, so a lower one may have been missed. Only the nearest neighbours are listed, so longer bonds may be left out.", "The remaining notes are on the crystal's structure and ground state.", "In r²SCAN+rVV10, a gap as narrow as this crystal's is often half the real one, or less."], "on_the_method": {"known_error": "This sort of defect wasn't checked systematically, but donors' levels deeper than 0.1 eV were 0.4 eV from measured ones on average, and anion vacancies' 0.6 eV; formation energies were 0.5 eV off for Schottky and Frenkel pairs, nearly all in halides, and a like calculation of neutral oxygen vacancies was 0.8 eV off."}}, "run_times": {"this_property": ["Our DFT code, r²SCAN single point, 2 runs (10 atoms): 11 s (36 k-points) and 21 s (144 k-points) on 4 vCPUs (AMD EPYC).", "Our DFT code, r²SCAN single point with band energies, 2 runs (10 atoms, 81 k-points): 9 s (bands at 52 k-points) and 15 s (bands at 132 k-points) on 16 vCPUs (AMD EPYC).", "Our DFT code, r²SCAN single point with band energies, 3 runs (10 atoms, 81 k-points, bands at 10 k-points): 13 to 17 s each on 4 vCPUs (AMD EPYC), summing to 44 s.", "Our DFT code, HSE06 single point with band energies (10 atoms, 81 k-points, bands at 8 k-points): 4.2 min on 16 vCPUs (AMD EPYC).", "Our DFT code, r²SCAN single point with band energies (10 atoms, 81 k-points, bands at 4 k-points): 19 s on 4 vCPUs (Intel Xeon).", "Our DFT code, r²SCAN DFPT permittivity and Born charges with their ground state (10 atoms, 36 k-points): 2.7 min on 16 vCPUs (AMD EPYC).", "Our DFT code, r²SCAN DFPT Γ-point phonons with their ground state (10 atoms, 36 k-points): 16 min on 16 vCPUs (Intel Xeon).", "pydefect, finite-size charge corrections, 10 runs: 2 to 7 s each on 4 vCPUs (AMD EPYC), summing to 36 s.", "Its runs, timed or not, include those on the perfect crystal, and any on an element, but not those behind its hull of competing phases."]}}